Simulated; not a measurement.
{"formula": "CaZn2", "space_group": "Imma", "property": "a first look at the mean thermal expansion and, from orthorhombic up, each axis's", "method": {"name": "quasi-harmonic phonons in a learned potential, starting from the crystal as relaxed in r²SCAN", "program": "the learned potential PET-MAD", "settings": {"potential": "PET-MAD"}, "run_in": "PET-MAD", "by_quantity": ["bulk modulus: PET-MAD, Reuss's bound at 300 K, on a structure that the potential relaxed and DFT didn't", "Grüneisen parameter: PET-MAD, quasi-harmonic to first order, on a structure that the potential relaxed and DFT didn't, at 300 K", "heat capacity: PET-MAD, quasi-harmonic to first order, at constant pressure, on a structure that the potential relaxed and DFT didn't, at 300 K", "linear thermal expansion: PET-MAD, quasi-harmonic to first order, on a structure that the potential relaxed and DFT didn't, at 300 K; a mean over directions"], "in_general": "The potential, not DFT, relaxes the crystal, whose phonons are calculated with it pulled and pushed. Grüneisen's relation gives the expansion, at the volume of 0 K. A potential's phonons can change erratically with strain. Which axis expands most is often wrong. The potential gives the forces and stresses. Our own scripts relax the crystal and take its compliance and force constants by finite differences, phonopy interpolates those, and the scripts sum over the modes.", "caveats": ["This first-order formula was chosen here over the full quasi-harmonic one because it matched measured expansions better, and this crystal may have been among those compared."]}, "caution": "Some of these results are doubtful; see the notes after them.", "values": {"mean_linear_thermal_expansion_at_300_K_by_a_learned_potential_in_10⁻⁶/K": 20.6, "mean_linear_thermal_expansion_from_300_to_1000_K_by_a_learned_potential_in_10⁻⁶/K": null, "mean_Grüneisen_parameter_at_300_K_by_a_learned_potential": 1.49, "thermal_pressure_coefficient_at_300_K_by_a_learned_potential_in_MPa/K": 2.87, "Reuss_bulk_modulus_at_300_K_by_a_learned_potential_in_GPa": "44.3 (and 47.6 at 0 K without vibrations)", "heat_capacity_at_constant_pressure_at_300_K_by_a_learned_potential_in_J/(K·mol_of_atoms)": 24.7, "thermal_expansion_along_a_at_300_K_by_a_learned_potential_in_10⁻⁶/K": 13.9, "thermal_expansion_along_b_at_300_K_by_a_learned_potential_in_10⁻⁶/K": 14.9, "thermal_expansion_along_c_at_300_K_by_a_learned_potential_in_10⁻⁶/K": 32.9}, "structure": {"cell": {"a": 4.536, "b": 7.329, "c": 7.44}, "sites": [["Ca", "4e", 0, 0.25, 0.0516], ["Zn", "8h", 0, 0.0636, 0.6636]], "relaxed_in": "r²SCAN", "starting_structure": "a calculated one from the Materials Project"}, "notes_on_the_results": {"notes": ["Thermal expansion, quasi-harmonic to first order, in the learned potential PET-MAD, which learned r²SCAN. The potential itself relaxed the crystal, to 20.55 Å³ per atom, and every value here is for that structure, which DFT didn't relax. The phonons are on a dense mesh, with the crystal pulled and pushed a little. The axes are those of its cell in Imma, with a = 4.53, b = 7.32 and c = 7.43 Å. The values along them are very unsure: the length of our pulls alone can part two equivalent directions by 10 × 10⁻⁶/K, as it did when hcp Zr was treated as orthorhombic. It leaves out electrons, spins, defects, melting and other changes of phase, and any anharmonicity beyond the modes' shift with strain.", "At 300 K the mean linear coefficient is 20.6 × 10⁻⁶/K: 13.9 along a, 14.9 along b and 32.9 along c. The mean coefficient is 15.5 at 100 K, 19.6 at 200 K, 20.9 at 400 K and 21.1 at 500 K. By 700 K its length along an axis has changed by over 1.7%, beyond which this first-order theory isn't trusted. At face value, and if the crystal stays solid, it gives an average of 21.1 from 300 to 1000 K, which isn't counted as a result. The modes and the stiffness are kept as at 0 K, so a real crystal's coefficient usually rises further when hot.", "At 300 K the coefficient is the mean Grüneisen parameter, 1.49, times the heat capacity, 1.93 J/(K cm³), over three times the bulk modulus, 46.6 GPa by Reuss's bound, all at the volume that zero-point motion gives at 0 K. The first two multiply to the thermal pressure coefficient, by which the pressure rises at fixed volume: 2.87 MPa/K.", "The lowest third of the modes, at 85 cm⁻¹ on average and with 86% of their kinetic energy on Zn, have a Grüneisen parameter of 1.19, and add 5.6 × 10⁻⁶/K to the mean coefficient. For the middle third (131 cm⁻¹, 77% on Zn) those are 1.70 and 7.9, and for the highest (181 cm⁻¹, 63% on Ca) 1.58 and 7.1.", "If the cell were held, the thermal pressure would grow by 2.79 along a, 2.49 along b and 3.35 along c, in MPa/K. The compliances that turn that into strain, at the volume of 0 K, are S₁₁ = 12.9, S₂₂ = 13.9, S₃₃ = 18.8, S₁₂ = −0.71, S₁₃ = −6.07 and S₂₃ = −5.31 per TPa.", "Zero-point motion changes the static crystal's volume by +0.63%, and warming to 300 K by a further +1.37%. That takes the bulk modulus from the static crystal's 47.6 GPa to 44.3. The heat capacity at 300 K is 24.0 J/(K·mol of atoms) at constant volume, and 24.7 at constant pressure."], "on_the_method": {"caveats": ["The phonons are on a dense mesh, with the crystal pulled and pushed a little. The axes are those of its cell in Imma, with a = 4.53, b = 7.32 and c = 7.43 Å. The values along them are very unsure: the length of our pulls alone can part two equivalent directions by 10 × 10⁻⁶/K, as it did when hcp Zr was treated as orthorhombic. It leaves out electrons, spins, defects, melting and other changes of phase, and any anharmonicity beyond the modes' shift with strain."]}}, "run_times": {"this_calculation": ["The learned potential PET-MAD, relaxation (6 atoms): 10 s on 4 vCPUs (Intel Xeon).", "The learned potential PET-MAD, relaxation, and quasi-harmonic phonons in supercells (6-atom unit cell): 91 s on 4 vCPUs (Intel Xeon).", "Together these used 6.7 vCPU-minutes."]}}